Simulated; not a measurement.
{"formula": "Ce2Al3Ge4", "space_group": "Cmce", "property": "electric field gradients and quadrupole couplings", "method": {"name": "r²SCAN", "program": "dft", "known_error": "In our tests on 74 crystals, none a known magnet or with a U, 83 quadrupole couplings lay typically 10% from the measured ones, but small ones can be far off, and in four salts with nearly degenerate d orbitals Fe's Mössbauer splittings were mostly 1.6 to 3 times too large."}, "notes": ["The gradients are for atoms at rest. Vzz is the tensor's principal value of largest size. A coupling is the size of eQVzz/h, for the isotope's tabulated quadrupole moment Q (Stone, IAEA, INDC(NDS)-0833, 2021). A site's number counts its element's sites in the structure's order.", "Spin–orbit coupling is left out, which can move the gradients at and beside Ce. In our tests it moved some heavy elements' by next to nothing, and Bi's in Bi₂Se₃ by over half.", "The gradients are those of the magnetic state, whose order, uneven filling of the orbitals or slight distortion can give a site a gradient or an asymmetry that the structure's symmetry forbids. Where it makes a site's atoms differ, the largest is given. An NQR line leaves out the hyperfine field of that order, which would split it.", "The remaining notes are on the crystal's structure and ground state.", "r²SCAN leaves the 4f electron of trivalent Ce at the Fermi level, which can make an insulator a metal. A partly filled 4f shell has several states in r²SCAN, and a calculation can end in one that is up to 0.1 eV per atom above the lowest.", "r²SCAN can give a metal moments that are too large, or that the real one lacks, and can choose the wrong order."], "caution": "Some of these results are doubtful; see the notes after them.", "structure": {"cell": {"a": 6.1, "b": 15.033, "c": 7.931}, "sites": [["Ce", "8f", 0, 0.1128, 0.4181], ["Al", "4a", 0, 0, 0], ["Al", "8e", 0.25, 0.284, 0.25], ["Ge", "8e", 0.25, 0.4514, 0.25], ["Ge", "8f", 0, 0.187, 0.0528]], "relaxed_in": "r²SCAN", "starting_structure": "a calculated one from the Materials Project"}, "values": {"sites": {"Ce": {"Vzz_1e21_V_per_m2": null}, "Al1": {"Vzz_1e21_V_per_m2": 2.0, "asymmetry": 0.26, "Vzz_axis": "at 89° to its shortest bond (to Ge)", "isotope": "27Al", "quadrupole_coupling_size_MHz": 7.09, "highest_NQR_line_MHz": 2.1}, "Al2": {"Vzz_1e21_V_per_m2": 2.48, "asymmetry": 0.94, "Vzz_axis": "at 90° to its shortest bond (to Ge)", "isotope": "27Al", "quadrupole_coupling_size_MHz": 8.78, "highest_NQR_line_MHz": 2.34}, "Ge1": {"Vzz_1e21_V_per_m2": 10.1, "asymmetry": 0.26, "isotope": "73Ge", "quadrupole_coupling_size_MHz": 48.1, "highest_NQR_line_MHz": 7.97}, "Ge2": {"Vzz_1e21_V_per_m2": 8.24, "asymmetry": 0.55, "isotope": "73Ge", "quadrupole_coupling_size_MHz": 39.0, "highest_NQR_line_MHz": 6.35}}}, "ground_state": {"method": "r²SCAN", "program": "dft", "energy_above_hull_meV_per_atom": 24, "magnetic_order": "ferromagnetic", "kind_of_order_is_decided_in_this_method": false}, "notes_on_the_results": {"notes": ["In 10²¹ V/m², Vzz comes out as −3.87 (asymmetry 0.60) at Ce. That isn't given as a value, since the f shell may be partly filled, and this calculation can't be relied on for which of its orbitals are filled.", "By Löwdin's projections, Al1's p orbital along the axis of Vzz holds 0.60 electrons, and the two across it 0.67 each on average; Al2's p orbital along the axis of Vzz holds 0.59 electrons, and the two across it 0.68 each on average. These counts move charge from anions to cations, so they compare only between sites with like neighbours, and to about 0.03 electron. In our tests an imbalance of under 0.2 electron followed the gradient poorly.", "At Ge1 and Ge2, a coarser mesh of k-points may change the gradient by up to a quarter, or by 0.04 × 10²¹ V/m² where it is small.", "Where the asymmetry is near 1, Vzz's sign and axis say little.", "The remaining notes are on the crystal's structure and ground state.", "The magnetic order is undecided, since the lowest states are too close to rank with confidence."]}, "run_times": {"this_property": ["r²SCAN single point with electric field gradients, 2 runs (18 atoms, spin-polarised): 3.5 min (300 k-points) and 6.8 min (600 k-points) on 16 vCPUs (AMD EPYC).", "r²SCAN single point (18 atoms, 300 k-points, spin-polarised): 3.5 min on 16 vCPUs (AMD EPYC).", "Together these used 3.7 vCPU-hours."]}}